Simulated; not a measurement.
{"property": "XPS core-level shifts at a defect", "host": "monoclinic ZrO₂", "formula": "ZrO2", "space_group": "P2_1/c", "defect": "Nb on a site of Zr next to Y on a site of Zr", "symbol": "Nb_Zr–Y_Zr(0)", "charge": 0, "series": ["Core-level shifts of Nb in monoclinic ZrO₂", "Core-level shifts of Y in monoclinic ZrO₂", "Core-level shifts of the host's atoms around a guest on a site of Zr next to Y on a site of Zr in monoclinic ZrO₂"], "method": "Every value is calculated by DFT, and not measured, in the plane-wave PAW program VASP 6.6.1. The cell has 144 sites, on a lattice from r²SCAN in our DFT code, with one mean-value k-point, a cutoff of 410 eV and the PAW files Nb_sv, O, Y_sv and Zr_sv. The start is the lowest state of this charge in an earlier search of many sites, shapes and spins, in r²SCAN and HSE06. Its relaxation is in the meta-GGA r²SCAN, as a closed shell. That state's bonds, charges and core levels are used to choose at most three atoms, within 5.5 Å of the defect. On that structure, r²SCAN, the screened hybrid HSE06 and the GGA PBEsol give each one's binding energy as the difference of two total energies (ΔSCF), without and with a whole core hole. Its electron leaves the cell, the valence electrons relax, and the atoms and the other core electrons are held. The hole has no spin, and there is no spin–orbit coupling. Such an energy holds a constant of the PAW file, so only its shift is given, from a reference in the same supercell. Our own code aligns each cell with the perfect one by its far atoms' core levels, and takes out the potential of a charged defect's images, as Kumagai and Oba's point charges (Phys. Rev. B 89, 195205) in the crystal's calculated static permittivity. Bader charges are from critic2, with the smooth valence density summed in the whole density's basins, so they can differ from all-electron ones. The warm-ups start from neutral atoms' density, which in a charged cell draws a harmless warning from VASP's mixer (BRMIX).", "definitions": "A positive shift is to a higher binding energy. It's that between two peaks of one sample, with one Fermi level, in the limit of few defects. A defect that moves the Fermi level also moves all the peaks together, which isn't counted. A charged defect's own potential is counted, with no screening by free carriers or by a nearby defect of the other sign. The initial-state part is from the Kohn–Sham core level in the ground state, and the screening part is the rest, which is negative where the electrons screen the hole better than at the reference. The final state is the one that an SCF with a closed shell reached, and there are no satellites, widths or intensities. Few atoms lie beside a dilute defect, so a shift doesn't show that its peak could be seen. A small v is a vacancy.", "lab_check": "This method missed its lab check, whose mark was a mean miss of 25%. On 36 shifts of a host's atom with one or two known bonds changed, r²SCAN's mean miss was 0.63 eV, or 56% of the measured shifts' mean size (59% in HSE06 and 52% in PBEsol). Of the 34 that were measured at 0.3 eV or more, it gave 33 the right sign and 1 almost no shift, but it gave the smaller shift of Si–H in silicon the wrong sign. All are lines of O, C, Si, Ge or As, so no metal's line was checked, and none was measured at a lone defect in a bulk crystal. They are of the same bond at a surface, at an interface or in a film, where its strain, screening and charge differ. Our shift was too large in 13 of the 14 where our defect was charged (mostly O–H), and too small in 15 of the 22 where it was neutral. On 6 shifts between two forms of a guest, mostly in heavily doped or implanted samples, r²SCAN's mean miss was 2.55 eV (89%), with every sign right. Most of that miss is from two shifts in SiO₂ between forms of opposite charge, which it made about 2.5 times too large.", "known_error": "In our tests in r²SCAN, a cell about twice as large moved 35 shifts at 16 charged defects by a mean 0.02 eV (1.5% of their mean size) and at most 0.08, and 12 shifts at 6 neutral ones by a mean 0.04 eV (6%) and at most 0.15, at a deep defect in silicon. A cutoff of 600 eV with harder PAW files for the light elements moved 20 shifts by a mean 0.01 eV (0.7%). Like atoms' core levels in the perfect cells differ by up to 0.04 eV, and mostly by under 0.01, so a shift of under 0.1 eV means little. Searching 61 defects again, with three times the random moves, found a lower state at 7 of their 183 stable charges (4%).", "lines": [{"line": "Nb 3d", "atom": "Nb1", "which": "the defect's own Nb", "neighbours_in_r²SCAN": "7 O at 1.89 to 2.27 Å", "Bader_charge_in_r²SCAN_e": 2.81, "against": "the line of Nb_Zr(+1) in the same crystal", "shift_eV": {"r²SCAN": -0.26, "HSE06": -0.27, "PBEsol": -0.25}, "agreement_between_methods": "The three methods agree on the sign. They span 0.02 eV, or 8% of their mean size.", "parts_in_r²SCAN_eV": {"initial_state": -0.29, "screening": 0.03}, "alignment_and_images_included_in_r²SCAN_eV": -0.21, "reference_sites_in_r²SCAN": [{"neighbours": "7 O at 1.92 to 2.26 Å", "Bader_charge_e": 2.83}]}, {"line": "Y 3d", "atom": "Y2", "which": "the defect's own Y", "neighbours_in_r²SCAN": "7 O at 2.16 to 2.33 Å", "Bader_charge_in_r²SCAN_e": 2.23, "against": "the line of Y_Zr(-1) in the same crystal", "shift_eV": {"r²SCAN": 0.28, "HSE06": 0.29, "PBEsol": 0.27}, "agreement_between_methods": "The three methods agree on the sign. They span 0.02 eV, or 7% of their mean size.", "parts_in_r²SCAN_eV": {"initial_state": 0.29, "screening": -0.01}, "alignment_and_images_included_in_r²SCAN_eV": 0.15, "reference_sites_in_r²SCAN": [{"neighbours": "7 O at 2.17 to 2.36 Å", "Bader_charge_e": 2.23}]}, {"line": "O 1s", "atom": "O3", "which": "the O whose bonds the defect changes most, or one of several such, which is on or near a site of its own, 1.9 Å from the nearest part of the defect", "neighbours_in_r²SCAN": "1 Nb at 1.89 Å, 1 Zr at 2.20 Å and 1 Y at 2.24 Å", "Bader_charge_in_r²SCAN_e": -1.22, "against": "the line of O on the same kind of site in the perfect crystal", "shift_eV": {"r²SCAN": 0.18, "HSE06": 0.19, "PBEsol": 0.16}, "shift_from_the_mean_line_of_all_its_sites_eV": {"r²SCAN": -0.05, "HSE06": -0.06, "PBEsol": -0.06}, "agreement_between_methods": "The three methods agree on the sign. They span 0.03 eV, or 17% of their mean size.", "parts_in_r²SCAN_eV": {"initial_state": 0.31, "screening": -0.13}, "alignment_and_images_included_in_r²SCAN_eV": -0.06, "reference_sites_in_r²SCAN": [{"share": 0.5, "neighbours": "4 Zr at 2.15 to 2.27 Å", "Bader_charge_e": -1.36, "shift_from_the_mean_eV": 0.22}, {"is_this_atom's": true, "share": 0.5, "neighbours": "3 Zr at 2.05 to 2.16 Å", "Bader_charge_e": -1.3, "shift_from_the_mean_eV": -0.22}]}], "structure_in_r²SCAN": {"shape": "One Nb lies on a 7-fold site of Zr, with 7 O at 1.89 to 2.27 Å. One Y lies on a 7-fold site of Zr, with 7 O at 2.16 to 2.33 Å. Those two atoms are 3.97 Å apart.", "largest_force_eV_per_Å": 0.03, "triplet_above_the_closed_shell_at_this_structure_and_k_point_eV": 3.88, "nearest_and_most_shifted_atoms": {"columns": "atom, x, y and z (Å from the defect's middle), Bader charge (e), and initial-state shift (eV; Nb 3d, O 1s, Y 3d and Zr 3d) from its own site in the perfect crystal, or for one of the defect's own atoms from its reference", "rows": ["Nb1 1.446 -1.344 -0.215 +2.81 -0.29", "Y2 -1.446 1.344 0.215 +2.23 +0.29", "O3 -0.108 -0.305 -0.511 -1.22 +0.31", "O4 0.326 -2.764 0.462 -1.23 +0.62", "O5 2.110 0.093 1.121 -1.31 +0.29", "O6 2.987 -2.394 -1.146 -1.32 +0.29", "O7 0.750 -1.974 -2.091 -1.26 +0.24", "O8 0.378 2.453 0.562 -1.31 -0.28", "O9 2.584 -2.358 1.416 -1.33 +0.17", "O10 -2.178 2.871 -1.262 -1.36 -0.22", "O11 -0.644 0.602 2.202 -1.30 -0.27", "O12 2.541 0.225 -1.437 -1.34 +0.06", "O13 -3.090 0.136 1.262 -1.37 -0.27", "O14 -2.608 2.921 1.464 -1.36 -0.13", "O15 -2.569 0.207 -1.478 -1.37 -0.12", "Zr16 -1.010 -0.883 -2.435 +2.66 +0.06"]}, "references": {"Nb_Zr(+1)": "One Nb lies on a 7-fold site of Zr, with 7 O at 1.92 to 2.26 Å.", "Y_Zr(-1)": "One Y lies on a 7-fold site of Zr, with 7 O at 2.17 to 2.36 Å."}, "primitive_cell_Å": ["5.1534 0.0000 -0.0098", "0.0000 5.2249 0.0000", "-0.8617 0.0000 5.2606"], "supercell_matrix": [[-1, -2, -1], [1, -2, 1], [-2, 1, 1]], "nearest_image_Å": 12.5}, "run_times": ["r²SCAN relaxation in VASP, with core levels and a triplet's single point, 3 runs (144 atoms): 869 to 1,502 s each on 16 vCPUs (AMD EPYC, Intel Xeon).", "r²SCAN relaxation of the perfect cell in VASP, with core levels and Bader charges (144 atoms): 405 s on 16 vCPUs (AMD EPYC).", "r²SCAN single point in VASP, and its Bader charges in critic2, 4 runs (144 atoms): 184 to 419 s each on 16 vCPUs (AMD EPYC).", "r²SCAN single points without a core hole and with each, in VASP, from a semilocal warm-up, 4 runs (144 atoms): 598 to 1,739 s each on 16 vCPUs (AMD EPYC, Intel Xeon).", "HSE06 single point without a core hole, in VASP, from a semilocal warm-up, 4 runs (144 atoms): 890 to 1,351 s each on 16 vCPUs (AMD EPYC, Intel Xeon).", "HSE06 single point with a core hole, in VASP, from a semilocal warm-up, 7 runs (144 atoms): 1,145 to 1,526 s each on 16 vCPUs (AMD EPYC, Intel Xeon).", "PBEsol single points without a core hole and with each, in VASP, from a semilocal warm-up, 4 runs (144 atoms): 247 to 879 s each on 16 vCPUs (AMD EPYC, Intel Xeon).", "PBEsol single point without a core hole, in VASP, from a semilocal warm-up (144 atoms): 140 s on 16 vCPUs (AMD EPYC)."]}